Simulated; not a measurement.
{"material": "amorphous Dy₁O₁.₀₉N₀.₂₇ on GaN", "family": "amorphous insulators on GaN and silicon carbide", "design": {"channel": "GaN", "host": "Dy", "guest": null, "share": 0.2, "nitrogen": 0.2}, "what": "one cell of amorphous Dy₁O₁.₀₉N₀.₂₇", "formula": "Dy41N11O45", "method": "Quenched from the melt with the learned potential PET-MAD, which also gave the vibrations, and relaxed with its cell in r²SCAN (our DFT code). The gap with vibrations is from one snapshot, so its difference from the gap at rest is noisy. A gap is at Γ. It passes over one filled level for every 20 anions, and up to as many empty ones that are spread over fewer than ten atoms. The optical permittivity is from r²SCAN in VASP.", "check_against_measurements": {"summary": "Barriers for holes were compared with 18 photoemission values from three groups, mostly of simple oxides on GaN. A change of insulator within one group's values was 0.63 eV off, against 1.03 eV for predicting no change, but among the metal oxides alone it was hardly better than predicting no change. Barriers for electrons failed the same check (1.6 eV off, no better than no change), and oxynitrides, the interface's own dipole and the other properties are unchecked.", "properties": {"barrier for holes": {"bar": "missed, with an error in a change of 0.63 eV, where 0.5 was allowed and predicting no change gives 1.03", "least_change_taken_as_resolved": "0.65 eV"}}, "failed": {"barrier for electrons": "an error in a change of 1.63 eV, against a bar of 0.50 and 1.60 for predicting no change"}}, "known_limit": "Against 12 measured cases on GaN and SiC, ten of this method's conduction edges were within about 0.8 eV, as often high as low. MgO's was about 3 eV too low, and that of an oxide of Al and Ti 1.5 eV too high. So a change in the barrier for electrons between insulators was no better than predicting none. Where our DFT code holds a lanthanide's 4f shell in the core, it uses pslibrary's PAW files with an added f projector. That projector was set by agreement with VASP, so a repeat in VASP isn't wholly independent.", "caveats": ["The learned potential treated Dy as Y. DFT has Dy with its 4f shell in the core, so the edges leave out any 4f levels.", "By our own rule, a cell is partly crystallised if its cations' strongest Bragg peak is over half a perfect crystal's. Glassy ones have 0.15 to 0.4 of it, and some lie between.", "The hybrid's gaps of these glasses can miss those of real films by about 2 eV either way. Silica's is 9.9 eV against a measured 8.9 (Afanas'ev and Stesmans, 2000), and MgO's barriers on GaN are 2.3 eV for holes and 0.1 for electrons, against a measured 1.2 and 2.8 (Supardan and colleagues, 2019)."], "quench_ps": 13.8, "partly_crystallised": false, "density_g_cm3": 8.118, "optical_permittivity_zz": 4.324, "gap_ev": {"r2scan": 2.69, "hse06": 3.466, "dielectric_dependent_pbe0": 4.042, "dielectric_dependent_pbe0_with_vibrations": 3.894}, "cations": {"Dy": {"anions_around": 5.61, "median_bond_angstrom": 2.285}}, "largest_force_left_ev_angstrom": 0.048, "structure_from_learned_potential": {"lattice_angstrom": [[11.594, 0.0, 0.0], [0.0, 11.594, 0.0], [0.0, 0.0, 11.594]], "sites_fractional": [["O", 0.0622, 0.046, 0.286], ["Dy", 0.467, 0.6988, 0.412], ["N", 0.2043, 0.3218, 0.8298], ["O", 0.8739, 0.3777, 0.6072], ["Dy", 0.9279, 0.6227, 0.9815], ["Dy", 0.9157, 0.1597, 0.2], ["N", 0.1265, 0.3943, 0.3201], ["Dy", 0.7449, 0.1995, 0.4855], ["O", 0.1217, 0.248, 0.5783], ["O", 0.3749, 0.8634, 0.457], ["Dy", 0.1928, 0.5233, 0.9083], ["O", 0.0873, 0.5708, 0.077], ["Dy", 0.9772, 0.6536, 0.7028], ["O", 0.4598, 0.8983, 0.9563], ["N", 0.8126, 0.4928, 0.0609], ["Dy", 0.6944, 0.3893, 0.1808], ["Dy", 0.6963, 0.9399, 0.2973], ["Dy", 0.9795, 0.8825, 0.2186], ["N", 0.5635, 0.653, 0.7819], ["Dy", 0.9725, 0.3993, 0.4449], ["O", 0.5694, 0.5645, 0.5275], ["O", 0.5561, 0.4058, 0.0479], ["Dy", 0.0374, 0.3546, 0.7163], ["Dy", 0.6528, 0.1005, 0.0147], ["N", 0.5941, 0.7825, 0.2979], ["O", 0.9049, 0.2194, 0.3784], ["O", 0.0927, 0.7938, 0.726], ["O", 0.3402, 0.1056, 0.3561], ["O", 0.9901, 0.7994, 0.0522], ["Dy", 0.7327, 0.6573, 0.245], ["Dy", 0.8527, 0.0807, 0.7772], ["O", 0.5926, 0.5243, 0.2796], ["Dy", 0.5871, 0.2719, 0.7582], ["N", 0.0625, 0.5575, 0.5384], ["N", 0.8829, 0.5291, 0.3256], ["N", 0.2789, 0.2021, 0.0801], ["O", 0.3635, 0.8732, 0.7337], ["O", 0.331, 0.6484, 0.5425], ["O", 0.0008, 0.2773, 0.0816], ["Dy", 0.6961, 0.7699, 0.7093], ["Dy", 0.6399, 0.5747, 0.9437], ["Dy", 0.3851, 0.3145, 0.9609], ["Dy", 0.3954, 0.7356, 0.875], ["O", 0.6527, 0.2893, 0.3378], ["O", 0.728, 0.1965, 0.8556], ["N", 0.621, 0.0667, 0.4206], ["Dy", 0.4829, 0.0022, 0.5295], ["O", 0.8211, 0.6673, 0.5897], ["Dy", 0.1042, 0.8692, 0.8981], ["Dy", 0.3502, 0.0261, 0.0518], ["O", 0.7634, 0.2331, 0.0965], ["O", 0.5983, 0.9205, 0.6488], ["O", 0.8312, 0.9944, 0.1517], ["O", 0.3051, 0.4644, 0.0417], ["O", 0.2953, 0.6063, 0.7796], ["O", 0.2235, 0.7308, 0.9684], ["O", 0.3142, 0.8721, 0.1737], ["Dy", 0.1224, 0.1905, 0.9513], ["Dy", 0.5302, 0.4057, 0.4303], ["O", 0.6333, 0.3286, 0.582], ["O", 0.2052, 0.0192, 0.9329], ["O", 0.7059, 0.7381, 0.0723], ["Dy", 0.4322, 0.5436, 0.6726], ["O", 0.4164, 0.3433, 0.2826], ["O", 0.8751, 0.0891, 0.5897], ["Dy", 0.2121, 0.7017, 0.1557], ["O", 0.1063, 0.7701, 0.3036], ["Dy", 0.0357, 0.0995, 0.4926], ["Dy", 0.5175, 0.8202, 0.1253], ["O", 0.0072, 0.5147, 0.8358], ["Dy", 0.9532, 0.6754, 0.4245], ["O", 0.1496, 0.9516, 0.512], ["O", 0.846, 0.8032, 0.3203], ["O", 0.4936, 0.1508, 0.9189], ["Dy", 0.435, 0.5082, 0.1638], ["N", 0.5584, 0.0201, 0.1624], ["Dy", 0.8325, 0.3336, 0.9378], ["O", 0.9607, 0.2331, 0.8322], ["Dy", 0.2422, 0.9404, 0.345], ["O", 0.6947, 0.9682, 0.8731], ["O", 0.9512, 0.9845, 0.8955], ["O", 0.3339, 0.6162, 0.2909], ["O", 0.4511, 0.1382, 0.6683], ["Dy", 0.3057, 0.2696, 0.6647], ["Dy", 0.2446, 0.8066, 0.6108], ["Dy", 0.8156, 0.866, 0.9734], ["Dy", 0.5134, 0.157, 0.2871], ["O", 0.7056, 0.4296, 0.8146], ["Dy", 0.2495, 0.2565, 0.2601], ["Dy", 0.5007, 0.9899, 0.7979], ["O", 0.4773, 0.6529, 0.0388], ["O", 0.4376, 0.3745, 0.7759], ["Dy", 0.0035, 0.4476, 0.1808], ["Dy", 0.231, 0.5172, 0.442], ["O", 0.3595, 0.4022, 0.5376], ["Dy", 0.7285, 0.4939, 0.6359], ["N", 0.8372, 0.7222, 0.8414]]}, "structure_after_r2scan": {"lattice_angstrom": [[11.422, 0.01, -0.256], [0.01, 11.716, -0.075], [-0.256, -0.075, 11.526]], "sites_fractional": [["O", 0.0628, 0.0423, 0.2946], ["Dy", 0.4729, 0.6994, 0.4127], ["N", 0.1978, 0.3105, 0.8247], ["O", 0.8636, 0.3705, 0.5911], ["Dy", 0.9184, 0.6279, 0.9804], ["Dy", 0.9186, 0.1539, 0.1992], ["N", 0.1278, 0.3978, 0.3141], ["Dy", 0.7521, 0.2107, 0.4919], ["O", 0.1122, 0.2565, 0.5704], ["O", 0.3863, 0.8691, 0.4544], ["Dy", 0.1902, 0.5322, 0.9065], ["O", 0.0817, 0.5707, 0.0718], ["Dy", 0.9907, 0.6568, 0.699], ["O", 0.4611, 0.8962, 0.9599], ["N", 0.8132, 0.4825, 0.0554], ["Dy", 0.7011, 0.3922, 0.1903], ["Dy", 0.6939, 0.939, 0.3005], ["Dy", 0.981, 0.8778, 0.2362], ["N", 0.5748, 0.6506, 0.7832], ["Dy", 0.9806, 0.3921, 0.4409], ["O", 0.5699, 0.5647, 0.5277], ["O", 0.5572, 0.4091, 0.0482], ["Dy", 0.0272, 0.3515, 0.7177], ["Dy", 0.6479, 0.0924, 0.0247], ["N", 0.5925, 0.7822, 0.2912], ["O", 0.9062, 0.2141, 0.3769], ["O", 0.108, 0.7976, 0.7193], ["O", 0.3443, 0.1192, 0.3611], ["O", 0.012, 0.8031, 0.0681], ["Dy", 0.7286, 0.658, 0.2337], ["Dy", 0.8419, 0.0714, 0.78], ["O", 0.593, 0.5256, 0.2815], ["Dy", 0.5819, 0.2729, 0.755], ["N", 0.0632, 0.5525, 0.5357], ["N", 0.8757, 0.5189, 0.3161], ["N", 0.2645, 0.1996, 0.0768], ["O", 0.3803, 0.866, 0.7298], ["O", 0.3352, 0.6546, 0.539], ["O", 0.9918, 0.2711, 0.0756], ["Dy", 0.709, 0.771, 0.7177], ["Dy", 0.6369, 0.5573, 0.949], ["Dy", 0.3698, 0.3091, 0.9549], ["Dy", 0.4035, 0.7341, 0.873], ["O", 0.653, 0.294, 0.3442], ["O", 0.715, 0.1841, 0.8589], ["N", 0.627, 0.0708, 0.424], ["Dy", 0.4967, 0.0055, 0.5357], ["O", 0.8215, 0.663, 0.5949], ["Dy", 0.1, 0.865, 0.8949], ["Dy", 0.3463, 0.0339, 0.0443], ["O", 0.7561, 0.2282, 0.1069], ["O", 0.619, 0.93, 0.6603], ["O", 0.8277, 0.9891, 0.158], ["O", 0.3016, 0.4605, 0.0356], ["O", 0.2982, 0.6032, 0.7783], ["O", 0.2268, 0.7263, 0.9655], ["O", 0.2941, 0.8821, 0.1729], ["Dy", 0.108, 0.1755, 0.9419], ["Dy", 0.5264, 0.4085, 0.4276], ["O", 0.624, 0.3309, 0.5836], ["O", 0.2075, 0.014, 0.9143], ["O", 0.7529, 0.7152, 0.0558], ["Dy", 0.432, 0.5427, 0.6704], ["O", 0.4159, 0.3485, 0.273], ["O", 0.8788, 0.0912, 0.5956], ["Dy", 0.1922, 0.7089, 0.1547], ["O", 0.0961, 0.7509, 0.3186], ["Dy", 0.0341, 0.1004, 0.4953], ["Dy", 0.4798, 0.8262, 0.1394], ["O", 0.0028, 0.5175, 0.8271], ["Dy", 0.9447, 0.6631, 0.4237], ["O", 0.164, 0.9641, 0.5144], ["O", 0.8415, 0.7983, 0.3226], ["O", 0.4802, 0.1427, 0.9318], ["Dy", 0.4346, 0.5124, 0.1594], ["N", 0.5497, 0.0165, 0.1703], ["Dy", 0.8258, 0.3208, 0.9444], ["O", 0.9462, 0.2308, 0.8245], ["Dy", 0.2513, 0.9596, 0.348], ["O", 0.6956, 0.9624, 0.8876], ["O", 0.9597, 0.0055, 0.915], ["O", 0.3369, 0.6299, 0.2804], ["O", 0.4494, 0.1381, 0.6703], ["Dy", 0.2994, 0.2723, 0.6567], ["Dy", 0.2522, 0.8141, 0.6032], ["Dy", 0.8288, 0.8737, 0.9848], ["Dy", 0.5169, 0.1606, 0.2906], ["O", 0.7051, 0.4218, 0.8129], ["Dy", 0.2503, 0.2627, 0.2566], ["Dy", 0.5035, 0.9893, 0.8036], ["O", 0.4913, 0.6562, 0.0435], ["O", 0.4303, 0.374, 0.7744], ["Dy", 0.9998, 0.4441, 0.1709], ["Dy", 0.2272, 0.5289, 0.4346], ["O", 0.3529, 0.4082, 0.5323], ["Dy", 0.7278, 0.4928, 0.6376], ["N", 0.8768, 0.7556, 0.8349]]}, "run_times": ["r²SCAN and HSE06 on the channel's crystal in our DFT code (4 atoms): 11 s on 16 vCPUs (Intel Xeon).", "melt, quench and vibrations of the glass with PET-MAD, 6 runs (97 atoms): 1,680 to 1,815 s each on 4 vCPUs (AMD EPYC).", "r²SCAN relaxation of the glass in our DFT code, 6 runs (97 atoms): 115 to 648 s each on 16 vCPUs (AMD EPYC, Intel Xeon).", "levels of the glass in our DFT code, once with HSE06 and twice with dielectric-dependent PBE0, 6 runs (97 atoms): 254 to 353 s each on 16 vCPUs (AMD EPYC).", "melt and quench of the insulator on the channel with PET-MAD, 10 runs (280 atoms): 1,324 to 10,022 s each on 16 vCPUs (AMD EPYC, Intel Xeon).", "r²SCAN relaxation of the stack in our DFT code, 10 runs (370 atoms): 465 to 1,111 s each on 16 vCPUs (AMD EPYC, Intel Xeon)."]}